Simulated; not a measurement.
{"formula": "Li5AgS3", "space_group": "C2/c", "property": "orbital make-up of the electronic states", "method": {"name": "r²SCAN, with Löwdin's projections of the states", "program": "our DFT code", "known_error": "In our tests on 61 crystals, our DFT code and VASP agreed within 0.05 eV on a centre and 1 point on a share nine times in ten, but another choice of orbitals often changes a share by 10 to 60% of itself, and typically moves a centre by 0.1 eV, or by 0.3 for an early metal's d and 0.7 for a metal's p."}, "notes": ["Our DFT code projects the states on free atoms' orbitals, made orthogonal by Löwdin's method, and our own script averages over energy, so counts and shares are approximate.", "A shell's centre is the mean energy of the middle 80% of its filled states, over all its element's atoms, and its marks are the means around their 10% and 90% points. Its count includes its share of the bonds, so a formally empty shell has one too.", "Energies are from the valence-band top, and states are counted down to −12 eV, or −17 for S 3p. A shell may have gaps between its marks, so its centre is a mean and needn't be a level. Weight in a distant band can pull a mark far out, and the centre too.", "The shares of the highest filled and the lowest empty state are means over any states that are degenerate with them. Those within 0.3 eV can differ, since a flatter band nearby can outweigh that state.", "The remaining notes are on the crystal's structure and ground state.", "r²SCAN puts Cu's and Ag's filled d levels too high, so such a compound's gap is typically 0.6 to 1.1 eV too narrow, and can close."], "caution": "Some of these results are doubtful; see the notes after them.", "values": {"filled_shells": {"Ag 4d": {"electrons_per_atom": 9.9, "centre_eV": -3.28, "lower_mark_eV": -4.2, "upper_mark_eV": -1.1}, "S 3p": {"electrons_per_atom": 5.3, "centre_eV": -2.17, "lower_mark_eV": -4.0, "upper_mark_eV": -0.7}}, "shares_within_0.3_eV_of_the_valence_band_top_percent": {"S 3p": 73, "Ag 4d": 24, "the rest": 3}, "shares_within_0.3_eV_of_the_conduction_band_bottom_percent": {"S 3p": 11, "the rest": 89}, "shares_of_the_highest_filled_state_percent": {"S 3p": 74, "Ag 4d": 24, "the rest": 2}, "shares_of_the_lowest_empty_state_percent": {"S 3p": 6, "the rest": 93}}, "structure": {"cell": {"a": 12.987, "b": 5.799, "c": 8.169, "beta": 108.37}, "sites": [["Li", "4e", 0, 0.2374, 0.25], ["Li", "8f", 0.1644, 0.257, 0.5855], ["Li", "8f", 0.1663, 0.2453, 0.0801], ["Ag", "4e", 0, 0.7244, 0.25], ["S", "4a", 0, 0, 0], ["S", "8f", 0.1737, 0.4849, 0.3365]], "relaxed_in": "r²SCAN", "starting_structure": "a calculated one from the Alexandria database"}, "ground_state": {"method": "r²SCAN", "program": "our DFT code", "energy_above_hull_meV_per_atom": 17, "magnetic_order": "none"}, "notes_on_the_results": {"notes": ["The rest of the states lies in shells that aren't named, such as most elements' outer s, or in no orbital, as between the atoms. At the conduction-band bottom it is so large that the named shells are a poor description. Most metals' empty p shells aren't projected on, so their neighbours' counts and shares take in part of that weight."]}, "run_times": {"this_property": ["Our DFT code, r²SCAN single point with density of states (18 atoms, 100 k-points, 847-point k-mesh for the density of states): 44 s on 16 vCPUs (Intel Xeon)."]}}